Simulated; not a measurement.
{"series": "Guests making the same hops into vacancies of amorphous Ta₇₅Si₂₅, in which only the guest changes", "guest": "La", "host": "amorphous Ta₇₅Si₂₅", "what": "One La atom on a site of Ta, hopping into a vacancy of that site's element beside it. A real glass needn't diffuse by vacancies, which can close up, above all when it's warm.", "method": "Plane-wave PAW DFT in our DFT code, in neutral cells at the host's own lattice, with a Gaussian smearing of 0.1 eV and no vibrational terms. r²SCAN relaxed the atoms to about 0.025 eV/Å, and ran climbing-image elastic bands to 0.06, at the one k-point (¼, ¼, ¼) and without the program's default test that a top has only one unstable direction. Its energies are single points with a search for lower electronic states, on a shifted 2×2×2 mesh, with a smooth cutoff centred on 510 eV, and are extrapolated to no smearing. PBEsol and RPBE have the same structures, scaled to the host's volume in that functional, with no relaxation or search of their own, so a very low barrier can come out negative. They start from r²SCAN's state, or for a foreign guest from V to Ni afresh, with a moment on it.", "search": "The learned potential PET-MAD-S 1.6 tried 24 random vacancies, each with up to three of its nearest like atoms. 19 stayed open at both ends of a hop with a barrier, and each took its easiest such hop. r²SCAN ran 12 of them for the host's own atom, and these are among those that it confirmed. So they aren't a fair sample of all its sites, and probably favour that atom over a guest. A guest starts from that atom's band. The potential also relaxed three bowed paths for it, and r²SCAN ran the lowest that went another way, if that was about as low. Other neighbours' hops, and the vacancy's way back round the guest, weren't tried.", "definitions": "The substitution energy is that of exchanging a host atom for the guest, with both elements as reservoirs. It and the binding count from any lower state to which the host relaxed once its atom was put back (host_settled_by_eV). A vacancy's formation energy is against its own element too. The binding is positive where the guest makes the vacancy cheaper to form. The barrier is the path's top over its start. The activation over the host's own atom is the guest's barrier, less that atom's on the same hop and less the binding. An element's reference is its crystal, relaxed in each functional: double hexagonal close-packed La; body-centred cubic Ta. A rate is (kT/h) exp(−barrier/kT), with that prefactor assumed, for a guest that is already at the start. It ignores the hop back, and so is no rate of diffusion. Neighbours lie within 0.45 Å of the sum of the two covalent radii. Charges and volumes are Bader's, and are null where the program warned of unstable basins at or beside the guest, and for Be, whose charges proved erratic. Moments are Hirshfeld's, and in a host that is otherwise no magnet a small one on the cell alone may be an artefact. atoms_near lists those within 3.6 Å of the guest, by their x, y and z from it in Å. band is at the one k-point, and gives each image's distance of the guest from its start in Å, and its energy in eV. Of the other bands, an unfinished one was usually stopped as too high, so its top is no saddle, and one to no well ends under 0.05 eV below its top. band's_warnings are the program's own codes. estimated_change_at_a_relaxed_volume_eV comes from the pressures and the bulk modulus, and isn't included in any value.", "lab_check": "This sort of host hasn't been checked. In metallic glasses, changes between guests in the main method's mean activation over the host's own atom missed those in measured activation energies of diffusion by 105% of their size.", "known_errors": "Sites differ, and one guest's barriers in one host scatter by a median 60% of their mean. A missed path leaves a barrier too high. Twice as many bowed paths from another seed moved 48 barriers by a mean of 0.000 eV (0.0% of their mean size). Going from the one k-point to the mesh moved 1309 barriers of voids and vacancies by a mean of 0.05 eV (5% of their mean size), and a 3×3×3 mesh then moved 16 voids' barriers by a mean of 0.02 eV (1% of their mean size). VASP's r²SCAN, on the same structures, differed from 23 barriers by a mean of 0.005 eV (0.5% of their mean size). The test of a top's order left 13 voids' barriers unchanged, 12 of them in metallic glasses. Three more, in trial cells of nitrides, gave no comparison, as the repeat found a lower start. No larger cell was tried.", "the_host": {"cells": "3 periodic cells with no surface, chosen from four or five for a low energy and no strong Bragg peak, though so small a cell can be partly ordered or demixed. Learned potentials quenched them from the melt (NEP89, under 1 GPa, at about 4 and 60 K/ps). The learned PET-MAD-S 1.6 annealed each briefly and kept whichever of 770 or more local disturbances, swaps of unlike atoms among them, lowered it, and r²SCAN relaxed it to about zero stress. Such a glass can still settle further, and a deposited film can be more porous, less pure or crystalline.", "atoms_in_a_cell": {"Si": 25, "Ta": 75}, "in_r²SCAN_without_spin": {"density_g_cm3": 13.92, "one_cell's_rough_bulk_modulus_GPa": 210, "states_at_the_Fermi_level_per_eV_and_atom": 0.59, "mean_Bader_charges_e": {"Si": -1.31, "Ta": 0.44}}}, "over_the_hops": {"on_Ta_sites": {"substitution_energy_eV": {"count": 4, "mean": {"r²SCAN": 3.15, "PBEsol": 2.72, "RPBE": 2.95}, "r²SCAN's_range": [3.1, 3.19], "r²SCAN's_standard_error": 0.02, "methods'_agreement_beyond_0.05_eV": {"on_each_member's_sign": {"agree": 4, "disagree": 0}, "on_each_pair's_order": {"agree": 0, "disagree": 5, "too_close_to_tell": 1}}}, "binding_to_the_vacancy_eV": null, "barrier_eV": {"count": 1, "mean": {"r²SCAN": 0.14, "PBEsol": 0.17, "RPBE": 0.15}, "methods'_agreement_beyond_0.05_eV": {"on_each_member's_sign": {"agree": 1, "disagree": 0}}}, "activation_over_the_host's_own_atom_eV": null}}, "hops": [{"hop": 1, "cell": 1, "between_sites_of": "Ta", "no_barrier": "From both sites the guest relaxed to within 1 Å of one place, so it makes no hop between them.", "no_binding": "The guest's places with and without the vacancy are 1.1 Å apart, so the difference between two sites might count as binding.", "substitution_energy_eV": {"r²SCAN": 3.16, "PBEsol": 2.66, "RPBE": 2.97}, "barrier_of_the_host's_own_atom_eV": {"r²SCAN": 0.08, "PBEsol": 0.02, "RPBE": 0.08}, "vacancy's_formation_energy_with_no_guest_eV": {"r²SCAN": 2.82, "PBEsol": 2.83, "RPBE": 2.61}, "in_r²SCAN": {"with_no_vacancy": {"distance_from_the_site_Å": 0.8, "neighbours": {"Si": {"count": 4, "shortest_Å": 2.98, "mean_Å": 3.2}, "Ta": {"count": 11, "shortest_Å": 2.79, "mean_Å": 3.19}}, "charge_e": 0.34, "volume_Å³": 20.3, "moment_μB": 0.0}, "at_the_start": {"neighbours": {"Si": {"count": 3, "shortest_Å": 2.85, "mean_Å": 3.06}, "Ta": {"count": 13, "shortest_Å": 2.91, "mean_Å": 3.53}}, "charge_e": 0.98, "volume_Å³": 21.4, "moment_μB": 0.0, "atoms_near": "Si -1.90 -0.77 -1.98; Ta -2.44 -1.46 0.64; Si 2.70 0.10 -1.12; Ta 0.70 1.45 -2.47; Ta -0.23 -0.47 2.95; Ta 1.97 2.35 0.66; Ta -2.66 1.06 1.84; Si 1.71 -2.04 2.12; Ta 3.23 -0.11 1.49"}}}, {"hop": 2, "cell": 1, "between_sites_of": "Ta", "no_barrier": "From both sites the guest relaxed to within 1 Å of one place, so it makes no hop between them.", "no_binding": "The guest's places with and without the vacancy are 1.8 Å apart, so the difference between two sites might count as binding.", "doubts": ["At the start, the guest lies over 1 Å from its place in the hop of the host's own atom."], "substitution_energy_eV": {"r²SCAN": 3.19, "PBEsol": 2.72, "RPBE": 2.91}, "barrier_of_the_host's_own_atom_eV": {"r²SCAN": 0.61, "PBEsol": 0.51, "RPBE": 0.55}, "vacancy's_formation_energy_with_no_guest_eV": {"r²SCAN": 3.33, "PBEsol": 3.31, "RPBE": 3.03}, "in_r²SCAN": {"with_no_vacancy": {"distance_from_the_site_Å": 0.4, "neighbours": {"Si": {"count": 3, "shortest_Å": 2.77, "mean_Å": 2.78}, "Ta": {"count": 14, "shortest_Å": 2.64, "mean_Å": 3.44}}, "charge_e": 0.68, "volume_Å³": 19.3, "moment_μB": 0.0}, "at_the_start": {"neighbours": {"Si": {"count": 5, "shortest_Å": 2.75, "mean_Å": 3.15}, "Ta": {"count": 11, "shortest_Å": 2.7, "mean_Å": 3.42}}, "charge_e": 0.82, "volume_Å³": 20.7, "moment_μB": 0.0, "atoms_near": "Ta 2.21 1.39 0.69; Si -2.10 -1.48 -0.97; Ta 0.02 -2.86 0.13; Ta -0.72 2.85 0.42; Si -2.17 0.89 2.07; Ta 2.82 -1.36 0.41; Si -1.51 1.97 -2.04; Si 1.58 -0.15 2.82; Ta -3.08 0.99 -0.30; Si 1.86 -2.29 -1.75; Ta -0.52 -2.31 -2.71"}}}, {"hop": 3, "cell": 2, "between_sites_of": "Ta", "no_barrier": "From both sites the guest relaxed to within 1 Å of one place, so it makes no hop between them.", "no_binding": "The guest's places with and without the vacancy are 2.6 Å apart, so the difference between two sites would count as binding.", "doubts": ["At the start, the guest lies over 1 Å from its place in the hop of the host's own atom."], "substitution_energy_eV": {"r²SCAN": 3.15, "PBEsol": 2.66, "RPBE": 3.06}, "barrier_of_the_host's_own_atom_eV": {"r²SCAN": 0.41, "PBEsol": 0.32, "RPBE": 0.41}, "vacancy's_formation_energy_with_no_guest_eV": {"r²SCAN": 3.22, "PBEsol": 3.25, "RPBE": 3.02}, "in_r²SCAN": {"with_no_vacancy": {"distance_from_the_site_Å": 0.2, "neighbours": {"Si": {"count": 1, "shortest_Å": 2.72, "mean_Å": 2.72}, "Ta": {"count": 13, "shortest_Å": 2.53, "mean_Å": 3.16}}, "charge_e": 0.09, "volume_Å³": 19.8, "moment_μB": 0.0}, "at_the_start": {"neighbours": {"Si": {"count": 4, "shortest_Å": 2.98, "mean_Å": 3.14}, "Ta": {"count": 12, "shortest_Å": 2.63, "mean_Å": 3.34}}, "charge_e": 0.74, "volume_Å³": 20.3, "moment_μB": 0.0, "atoms_near": "Ta -0.23 0.42 -2.58; Ta -0.33 -2.26 1.86; Si -1.62 2.32 -0.91; Ta 2.65 -1.14 0.89; Si -2.58 -1.04 1.27; Si 1.17 -0.43 2.79; Ta -1.94 -2.10 -1.17; Ta -1.18 0.60 2.80; Ta 1.90 1.87 1.69; Ta 3.05 0.81 -1.11; Ta 1.02 2.96 -1.29; Si 0.28 -2.30 -2.57; Ta -3.00 0.36 -1.88"}}}, {"hop": 4, "cell": 3, "between_sites_of": "Ta", "no_binding": "The guest's places with and without the vacancy are 1.4 Å apart, so the difference between two sites might count as binding.", "barrier_eV": {"r²SCAN": 0.14, "PBEsol": 0.17, "RPBE": 0.15}, "end_over_start_eV": {"r²SCAN": 0.06, "PBEsol": 0.02, "RPBE": 0.06}, "substitution_energy_eV": {"r²SCAN": 3.1, "PBEsol": 2.84, "RPBE": 2.87}, "barrier_of_the_host's_own_atom_eV": {"r²SCAN": 0.83, "PBEsol": 0.76, "RPBE": 0.78}, "vacancy's_formation_energy_with_no_guest_eV": {"r²SCAN": 1.88, "PBEsol": 1.84, "RPBE": 1.73}, "log10_of_the_hop's_rate_per_s": {"100 °C": {"r²SCAN": 11.0, "PBEsol": 10.6, "RPBE": 10.9, "spread": 0.4}, "400 °C": {"r²SCAN": 12.1, "PBEsol": 11.9, "RPBE": 12.0, "spread": 0.2}}, "in_r²SCAN": {"with_no_vacancy": {"distance_from_the_site_Å": 0.8, "neighbours": {"Si": {"count": 4, "shortest_Å": 2.83, "mean_Å": 2.95}, "Ta": {"count": 14, "shortest_Å": 2.61, "mean_Å": 3.47}}, "charge_e": 0.76, "volume_Å³": 19.5, "moment_μB": 0.0}, "at_the_start": {"neighbours": {"Si": {"count": 4, "shortest_Å": 2.66, "mean_Å": 2.94}, "Ta": {"count": 14, "shortest_Å": 2.72, "mean_Å": 3.56}}, "charge_e": 0.9, "volume_Å³": 20.4, "moment_μB": 0.0, "atoms_near": "Si 0.16 -0.32 -2.63; Si 0.26 -0.25 2.64; Ta -2.33 0.12 1.39; Ta 2.48 -1.25 -1.38; Ta -2.72 0.88 -1.39; Si 3.10 0.77 0.16; Si -0.12 2.96 -1.33; Ta 2.34 -1.67 1.77; Ta 1.53 2.98 0.61; Ta 2.16 1.62 -2.08; Ta -1.43 2.90 1.06; Ta 0.76 -3.47 -0.14"}, "at_the_top": {"neighbours": {"Si": {"count": 2, "shortest_Å": 2.7, "mean_Å": 2.7}, "Ta": {"count": 14, "shortest_Å": 2.7, "mean_Å": 3.57}}, "charge_e": 0.96, "volume_Å³": 20.9, "moment_μB": 0.0, "atoms_near": "Ta -2.20 0.91 1.26; Si 0.79 0.39 2.55; Si 0.54 0.32 -2.64; Ta 1.18 -2.97 -0.18; Ta 2.81 -0.66 -1.41; Ta -2.40 1.51 -1.51; Ta -1.72 -1.15 -2.64; Ta 2.74 -1.12 1.71; Ta 0.29 -2.23 2.67"}, "moving_most_across_the_top": "the guest", "at_the_end": {"neighbours": {"Si": {"count": 3, "shortest_Å": 2.78, "mean_Å": 2.95}, "Ta": {"count": 13, "shortest_Å": 2.79, "mean_Å": 3.46}}, "charge_e": 0.89, "volume_Å³": 20.5, "moment_μB": 0.0}, "jump_Å": 1.26, "neighbours_left_behind": 7, "other_atoms_that_moved_over_1_Å": [], "band": [[0.0, 0.0], [0.2, 0.03], [0.5, 0.08], [0.7, 0.09], [0.8, 0.09], [1.1, 0.07], [1.2, 0.05], [1.3, 0.02]], "moved_with_spin": false, "rise_in_the_cell's_pressure_from_start_to_top_GPa": 0.19, "estimated_change_at_a_relaxed_volume_eV": {"barrier": 0.0}}}], "run_times": ["r²SCAN relaxations and elastic bands in our DFT code, for a hop into a vacancy, 3 runs (99 atoms): 36 to 43 s each on one H200.", "searches for lower electronic states, and single points in r²SCAN, PBEsol and RPBE, in our DFT code, 6 runs (99 to 100 atoms): 44 to 132 s each on one H200.", "a search for paths on the learned potential PET-MAD-S 1.6, 4 runs (99 atoms): 41 to 292 s each on 4 vCPUs (AMD EPYC).", "r²SCAN relaxations and elastic bands in our DFT code, for a hop into a vacancy, 5 runs (99 atoms): 20 to 42 s each on one H100.", "searches for lower electronic states, and single points in r²SCAN, PBEsol and RPBE, in our DFT code, 9 runs (99 to 100 atoms): 51 to 139 s each on one H100.", "r²SCAN relaxations in our DFT code, of a guest on the host's site, 4 runs (100 atoms): 611 to 1,384 s each on 8 vCPUs (Intel Xeon).", "r²SCAN relaxation of an element's crystal in our DFT code, 2 runs (1 to 4 atoms): 11 to 338 s each on 8 vCPUs (AMD EPYC).", "PBEsol relaxation of an element's crystal in our DFT code, 2 runs (1 to 4 atoms): 8 to 19 s each on 8 vCPUs (AMD EPYC).", "RPBE relaxation of an element's crystal in our DFT code, 2 runs (1 to 4 atoms): 9 to 20 s each on 8 vCPUs (AMD EPYC)."]}